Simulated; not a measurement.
{"formula": "HfCu2Au", "space_group": "Pmmn", "property": "electric field gradients and quadrupole couplings", "method": {"name": "r²SCAN", "program": "dft", "known_error": "These runs use's own PAW data, which differ from the ground state's."}, "notes": ["The gradients are for atoms at rest. Vzz is the tensor's principal value of largest size. A coupling is the size of eQVzz/h, for the isotope's tabulated quadrupole moment Q (Stone, IAEA, INDC(NDS)-0833, 2021).", "Spin–orbit coupling is left out, which can move the gradients at and beside Hf and Au. In our tests it moved some heavy elements' by next to nothing, and Bi's in Bi₂Se₃ by over half."], "caution": "Some of these results are doubtful; see the notes after them.", "values": {"sites": {"Hf": {"Vzz_1e21_V_per_m2": 8.99, "asymmetry": 0.61, "isotope": "177Hf", "quadrupole_coupling_size_MHz": 733, "highest_NQR_line_MHz": 151}, "Cu": {"Vzz_1e21_V_per_m2": 1.61, "asymmetry": 0.43, "isotope": "63Cu", "quadrupole_coupling_size_MHz": 8.56, "highest_NQR_line_MHz": 4.41}, "Au": {"Vzz_1e21_V_per_m2": 10.1, "asymmetry": 0.44, "Vzz_axis": "along a", "isotope": "197Au", "quadrupole_coupling_size_MHz": 134, "highest_NQR_line_MHz": 69.1}}}, "structure": {"origin_choice": 2, "cell": {"a": 4.535, "b": 5.812, "c": 4.605}, "sites": [["Hf", "2a", 0.25, 0.25, 0.1678], ["Cu", "4e", 0.25, 0.5047, 0.6646], ["Au", "2b", 0.25, 0.75, 0.1834]], "relaxed_in": "r²SCAN", "starting_structure": "a calculated one from the Alexandria database"}, "ground_state": {"method": "r²SCAN", "program": "dft", "energy_above_hull_meV_per_atom": 66, "magnetic_order": "none"}, "notes_on_the_results": {"notes": ["By Löwdin's projections in the DFT code, Au's d orbitals hold 9.54 electrons, and dxy + dx²−y² − (dxz + dyz)/2 − dz² is +0.01, with z along the axis of Vzz. These counts move charge from anions to cations, so they compare only between sites with like neighbours, and to about 0.03 electron. A positive imbalance makes Vzz more positive, but uneven p orbitals, which aren't counted, often outweigh it.", "The gradient at Au is less sure than the known error says. Those of linear gold(I) were 11 to 38% too small, and those of square-planar gold(III) up to 1.9 mm/s off, most of all where the measured one is near zero.", "At Hf and Cu, a coarser mesh of k-points may change the gradient by up to a quarter, or by 0.04 × 10²¹ V/m² where it is small."]}, "run_times": {"this_property": ["r²SCAN single point with electric field gradients (8 atoms, 3,120 k-points): 3.9 min on 4 vCPUs (Intel Xeon).", "r²SCAN single point with electric field gradients on a coarser k-mesh as a check (8 atoms, 1,584 k-points): 2.4 min on 4 vCPUs (Intel Xeon).", "r²SCAN single point (8 atoms, 756 k-points): 39 s on 4 vCPUs (AMD EPYC).", "Together these used 28 vCPU-minutes."]}}